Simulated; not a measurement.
{"title": "Selective deposition: binding and first reactions of Si(nPr)(OMe)₃ [trimethoxy(propyl)silane] on bare Mo(110)", "notation": "A star marks what is bound to the surface. nPr is propyl and OMe is methoxo.", "series": [{"series": "Selective deposition: Si(nPr)(OMe)₃ [trimethoxy(propyl)silane] on each surface", "what_changes": "the surface"}, {"series": "Selective deposition: each inhibitor on bare Mo(110)", "what_changes": "the inhibitor"}], "method": {"slab": "The slab was cut from the bulk crystal, with 4 atomic layers. The lowest 2 are held at the bulk's places. For this record DFT relaxed all but the 32 held atoms of the slab's 64 (Mo₆₄), in a periodic cell of 10.89 by 10.89 Å at 109° (1.12 nm²) that is 30 Å high.", "dft": "Plane-wave PAW DFT, with a cutoff of 540 eV (around which the plane waves fade out), a 3×3 mesh of k-points centred on Γ, Gaussian smearing of 0.2 eV and a dipole correction. Each gas is one molecule in a box, at the same cutoff. Structures were converged on r²SCAN+rVV10's own forces, to 0.03 eV/Å unless a doubt says otherwise, by our optimiser, in which a learned potential only chooses the next point. Each energy is then a single point with a search for lower electronic states, magnetic ones included. The values in optB88-vdW, rev-vdW-DF2 and RPBE are such single points on r²SCAN+rVV10's structures, and not those methods' own minima or saddles. RPBE has no dispersion term, so can put a state that dispersion binds, as it does a large adsorbed molecule, far too high. The values on a finer k-mesh are single points on the same structures.", "search_for_poses": "Poses of the whole molecule were proposed by the learned potential PET-MAD-S 1.6.0 and another learned potential, from 240 starts and by brief heating. DFT relaxed 7 of the lowest. The bound state is the lowest that stayed whole, of those and of the reactions' own starts, and a lower one may exist.", "search_for_reactions": "The sorts of reaction were chosen by rule, from the molecule's groups and the face's sites. Each was searched with the potential PET-MAD (PET-MAD-S 1.6, learned from r²SCAN without spin), with D3(BJ) added, from many docked starts at a few sites of each kind and from the lowest poses, by climbing from half-made bonds and by driving them. DFT followed the likeliest paths of the likeliest sorts, going by their tops and by how firmly their products are held. A product is its own path's, and a lower one may lie at another site. A saddle has a negative curvature in DFT, and was followed down on both sides. No barrier was searched for between the gas, the bound state and a path's own start. A lower path, or another reaction altogether, may exist.", "warnings": "The optimiser's points go through the program's interface for dynamics, which can warn of a trajectory's energy whenever the search jumps to an unrelated structure. A real change of electronic state at a given structure shows against its single point, and is then listed as a doubt.", "states": "All of these are r²SCAN+rVV10's, unless a key names another method. An atom's number is its place in the cell, and a bonded neighbour is any atom within about 1.3 times the sum of the covalent radii, which at a saddle can be a mere contact. Energies count from the surface before the step, with any arriving gas far away. An imaginary wavenumber is from DFT's curvature along a direction that the optimiser's model gave, so its size is a lower limit. Where a molecule has no bound empty level, its LUMO is a state of its box. A d band's centre is taken from 10 eV below the Fermi level to 5 eV above. The dipole is the whole cell's, and is positive where its positive end is on top. Lists of vibrations hold the other atoms still, and so can give a smaller imaginary one. Positions are those of the molecule and the atoms that hold it, with the vacuum along +z."}, "known_errors": ["This method's transition states missed our check against measurements: r²SCAN+rVV10 put 18 of 19, mostly of small molecules on silicon and metals, lower against the gas than experiments do, and was off by 0.38 eV on average (76% of their mean size, or 3.7 decades in a rate at 250 °C), and rev-vdW-DF2 by 0.30 eV (59%). A second check judged r²SCAN+rVV10's mean errors by pass marks that we fixed beforehand. Its measurements are mostly of small molecules, and its desorptions mostly of weakly bound ones, near 200 K. The 55 free-energy barriers to desorption from metals were 22% off, mostly too high, which passes, but is no better than guessing one value for all (rev-vdW-DF2 was 30% off, mostly too low, and misses). Without Au and Ag r²SCAN+rVV10's error is 32%, which would miss. The 31 on bare oxides and graphite were 18% off, which passes (rev-vdW-DF2 was 29% off, and misses). The 20 prefactors of desorption were 1.5 decades off, mostly too high, which only just passes, but is no better than guessing one value for all. The 16 free-energy barriers to a first reaction on metals were 26% off, mostly too low, which misses (rev-vdW-DF2 was 26% off, mostly too low, and misses). The 14 free-energy barriers to a layer's decomposition on metals were 51% off, mostly too high, which misses, and is no better than guessing one value for all (rev-vdW-DF2 was 50% off, and misses). The worst was four times too high, in a perfect layer that left its fragments no free site, and 3 more layers gave no value. The 10 chances that a precursor reacts at a collision were 4.2 decades off, too high in 8, which misses, and is no better than guessing one value for all (rev-vdW-DF2 was 4.0 decades off, too high in 8, and misses). About half of those references are our estimates from the dose that saturates a face, whereas the calculation is for its best site. The 12 chances that H₂ or CH₄ reacts at a collision with a metal were 1.6 decades off, too high in 12, which passes (rev-vdW-DF2 was 1.0 decades off, too high in 10, and passes). The 43 full layers' densities were 27% off, which misses. On metals the outcome was right for 42 of 43 molecules that react on heating, and 18 of 27 that leave whole, which misses. Another 5 of its slowest cases hadn't ended. No rate was checked for a precursor of Mo, Ru or Hf, on a native oxide, or for any precursor on a layer.", "In r²SCAN+rVV10, 39 bound states moved by 0.02 eV on average (1% of the binding), and by 0.2 eV at most. The tops of 34 fastest reactions moved by 0.11 eV (11% of the barrier): four were lower by 0.1 to 0.5 eV, and three were higher, the worst by 0.8 and 1.2 eV. Once a slower reaction's top fell by 0.5 eV, which made it the fastest. Both searches share their potentials and their rules for sites, so they can miss the same path.", "Outside the rates, energies are electronic ones, extrapolated to no smearing, with no zero-point, thermal or entropy terms and no spin–orbit coupling. They hold for this slab and coverage, and the slab's size wasn't varied for this case.", "The face is one ideal slab, without steps, defects or impurities other than any that its description names, and it carries one such molecule in each cell.", "These are calculated steps on ideal slabs, and no forecast of whether or where a film grows, even where the methods agree. A rule that we built on such steps called 22 of 50 published cases of selective deposition rightly (44%), where always saying “no selectivity” gets 25."], "doubts": ["Some of these results are doubtful; see the notes after them."], "binding": {"value": {"quantity": "adsorption energy, which is negative where it binds. With its sign turned it's the barrier to desorption, if none lies in the way of adsorption", "eV": {"r²SCAN+rVV10": -2.03, "optB88-vdW": -1.78, "rev-vdW-DF2": -1.76, "RPBE": 0.34, "r²SCAN+rVV10 on a finer k-mesh": -2.06}, "agreement": "The slab's 3 methods with dispersion agree on the sign, and span 0.27 eV, or 13% of r²SCAN+rVV10's value. RPBE, without dispersion, has the opposite sign to r²SCAN+rVV10."}, "relaxed_poses_above_the_lowest_in_r²SCAN+rVV10_eV": "0.00 (it reacted), 0.23, 0.37, 0.42, 0.43, 0.44 (it reacted), 0.49. These are the relaxations' own energies, before any search for a lower magnetic state.", "held_by": "2 bonds between its Si and the face's Mo and 4 bonds between its O and the face's Mo", "shortest_distances_Å": {"its Si to the face's Mo": 2.6, "its O to the face's Mo": 2.15}, "its_most_stretched_bond": "Si–O, by 22%", "states": {"the surface alone": {"bonded_neighbours_Å": {"Mo61": "10 Mo at 2.65 to 3.15", "Mo64": "10 Mo at 2.65 to 3.15"}, "bader_charges_e": {"Mo61": -0.07, "Mo64": -0.07}, "work_function_eV": 4.74, "d_band_centres_from_the_fermi_level_eV": {"Mo61": -0.34, "Mo64": -0.34}, "dipole_e_Å": 0.08}, "the free molecule": {"bonded_neighbours_Å": {"Si65": "O87 1.63, O82 1.63, O77 1.64, C68 1.85", "O82": "C81 1.42, Si65 1.63"}, "bader_charges_e": {"Si65": 3.23, "O82": -1.41}, "homo_lumo_gap_eV": {"r²SCAN+rVV10": 6.5}}, "the bound molecule": {"bonded_neighbours_Å": {"Mo61": "O82 2.15, 10 Mo at 2.71 to 3.18, Si65 2.73", "Mo64": "O77 2.35, Si65 2.60, 10 Mo at 2.70 to 3.20", "Si65": "O87 1.73, O82 1.78, O77 2.00, C68 1.89, Mo64 2.60, Mo61 2.73", "O82": "C81 1.42, Si65 1.78, Mo61 2.15"}, "bader_charges_e": {"Mo61": 0.32, "Mo64": 0.15, "Si65": 2.17, "O82": -1.37, "sum over the atoms from the gas": -0.93}, "work_function_eV": 3.39, "dipole_e_Å": 0.9}}, "vibrations": {"method": "r²SCAN+rVV10, harmonic, with imaginary wavenumbers written as negative", "moving_atoms": "C6H16O3Si", "zero_point_energy_less_the_reactants_eV": -0.0, "wavenumbers_per_cm": [3096, 3091, 3088, 3083, 3067, 3067, 3051, 3032, 3032, 3018, 3015, 3013, 3000, 2990, 2953, 2940, 1503, 1490, 1489, 1479, 1476, 1473, 1471, 1458, 1453, 1450, 1447, 1438, 1433, 1397, 1345, 1322, 1242, 1231, 1182, 1174, 1162, 1154, 1150, 1145, 1072, 1040, 1039, 1033, 1018, 962, 908, 822, 714, 708, 584, 550, 470, 432, 371, 355, 333, 315, 289, 273, 258, 246, 235, 217, 203, 180, 171, 168, 158, 153, 137, 126, 118, 86, 82, 72, 39, 27]}, "positions_Å": "Mo49 0.03 15.46 12.65; Mo52 0.92 12.79 12.65; Mo61 -2.74 15.42 12.67; Mo64 -1.82 12.85 12.68; Si65 -1.61 14.25 14.86; C66 -2.20 13.46 19.05; C67 -1.49 13.99 17.82; C68 -2.20 13.58 16.53; H69 -1.69 13.75 19.97; H70 -3.23 13.84 19.10; H71 -2.26 12.37 19.03; H72 -1.43 15.09 17.88; H73 -0.46 13.64 17.82; H74 -2.26 12.49 16.48; H75 -3.25 13.91 16.57; C76 -0.10 11.67 15.41; O77 -0.32 12.76 14.49; H78 -0.06 12.05 16.43; H79 0.85 11.19 15.17; H80 -0.91 10.93 15.33; C81 -2.73 16.78 15.63; O82 -2.75 15.62 14.81; H83 -3.53 17.45 15.29; H84 -2.93 16.49 16.67; H85 -1.77 17.29 15.55; C86 0.90 15.22 15.77; O87 -0.23 15.30 14.89; H88 0.59 15.45 16.79; H89 1.36 14.23 15.72; H90 1.63 15.96 15.43"}, "reactions": [{"sort": "scission of its Si–OMe bond", "equation": "Si(nPr)(OMe)₃ → Si(nPr)(OMe)₂* + OMe*", "reacting_bonds": {"where_the_path's_search_began": "with only the ligand brought to a Mo atom bonded to ten Mo", "bonds_to_break": ["Si65–O77"], "pairs_that_the_search_drew_together": ["O77–Mo49"]}, "outcome": "One saddle was found on the path. The product has a lower form, which a learned potential found and DFT relaxed, and the way to it wasn't calculated. The reaction energy is that form's.", "doubts": ["Some of these results are doubtful; see the notes after them."], "values": [{"quantity": "energy of the highest saddle, from the reactants apart", "eV": {"r²SCAN+rVV10": -2.22, "optB88-vdW": -1.97, "rev-vdW-DF2": -1.93, "RPBE": 0.34, "r²SCAN+rVV10 on a finer k-mesh": -2.25}, "agreement": "The slab's 3 methods with dispersion agree on the sign, and span 0.29 eV, or 13% of r²SCAN+rVV10's value. RPBE, without dispersion, has the opposite sign to r²SCAN+rVV10."}, {"quantity": "largest rise to a saddle on the path itself", "definition": "The energy of the saddle less that of the path's start.", "eV": {"r²SCAN+rVV10": 0.04, "optB88-vdW": 0.04, "rev-vdW-DF2": 0.05, "RPBE": 0.02, "r²SCAN+rVV10 on a finer k-mesh": 0.04}, "agreement": "The slab's 3 methods with dispersion span 0.01 eV, or 25% of r²SCAN+rVV10's value."}, {"quantity": "reaction energy with all the products on the surface, from the reactants apart", "eV": {"r²SCAN+rVV10": -3.01, "optB88-vdW": -2.78, "rev-vdW-DF2": -2.73, "RPBE": -0.57, "r²SCAN+rVV10 on a finer k-mesh": -3.05}, "agreement": "The slab's 3 methods with dispersion agree on the sign, and span 0.28 eV, or 9% of r²SCAN+rVV10's value. RPBE, without dispersion, has the same sign as r²SCAN+rVV10."}], "notes": ["In the potential, 2 of the 23 paths that were found reached the product with no saddle."], "states": [{"state": "the path's start", "is": "a minimum", "energy_eV": -2.26, "lengths_Å": {"Si65–O77": 2.19, "O77–Mo49": 2.28}, "bonded_neighbours_Å": {"Mo49": "O77 2.28, Si65 2.58, 10 Mo at 2.70 to 3.19", "Si65": "O87 1.72, O82 1.75, O77 2.19, C68 1.89, Mo49 2.58, Mo52 2.72", "O77": "C76 1.42, Si65 2.19, Mo61 2.19, Mo49 2.28"}, "bader_charges_e": {"Mo49": 0.2, "Si65": 2.1, "O77": -1.24, "sum over the atoms from the gas": -1.02}, "work_function_eV": 3.39, "dipole_e_Å": 0.89, "other_bonds_since_the_reactants": "Mo49–Si65, Mo52–Si65, Mo52–O82, Mo61–O77 and Mo64–O87 formed"}, {"state": "the saddle", "is": "a saddle", "energy_eV": -2.22, "lengths_Å": {"Si65–O77": 2.57, "O77–Mo49": 2.24}, "imaginary_wavenumber_per_cm": 136, "bonded_neighbours_Å": {"Mo49": "O77 2.24, Si65 2.57, 10 Mo at 2.66 to 3.19", "Si65": "O82 1.72, O87 1.72, C68 1.89, Mo49 2.57, Mo52 2.71", "O77": "C76 1.42, Mo61 2.13, Mo49 2.24"}, "bader_charges_e": {"Mo49": 0.23, "Si65": 2.02, "O77": -1.21, "sum over the atoms from the gas": -1.08}, "work_function_eV": 3.3, "dipole_e_Å": 0.94, "other_bonds_since_the_reactants": "Mo52–Si65, Mo52–O82, Mo61–O77 and Mo64–O87 formed"}, {"state": "the path's end", "is": "a minimum", "energy_eV": -2.56, "lengths_Å": {"Si65–O77": 3.03, "O77–Mo49": 2.22}, "bonded_neighbours_Å": {"Mo49": "O77 2.22, Si65 2.56, 10 Mo at 2.66 to 3.23", "Si65": "O82 1.72, O87 1.73, C68 1.90, Mo49 2.56, Mo52 2.73", "O77": "C76 1.43, Mo50 2.15, Mo61 2.18, Mo49 2.22"}, "bader_charges_e": {"Mo49": 0.24, "Si65": 1.97, "O77": -1.22, "sum over the atoms from the gas": -1.14}, "work_function_eV": 3.25, "dipole_e_Å": 0.98, "other_bonds_since_the_reactants": "Mo49–Si65, Mo50–O77, Mo52–Si65, Mo52–O82, Mo61–O77 and Mo64–O87 formed"}, {"state": "the settled product", "bonded_neighbours_Å": {"Mo49": "Si65 2.52, 10 Mo at 2.67 to 3.13", "Si65": "O87 1.73, O82 1.74, C68 1.89, Mo49 2.52", "O77": "C76 1.43, Mo62 2.10, Mo50 2.21, Mo61 2.25"}, "bader_charges_e": {"Mo49": 0.02, "Si65": 1.9, "O77": -1.23}, "work_function_eV": 3.33, "dipole_e_Å": 0.93}], "vibrations_at_its_top": {"method": "r²SCAN+rVV10, harmonic, with imaginary wavenumbers written as negative", "moving_atoms": "C6H16MoO3Si", "zero_point_energy_less_the_reactants_eV": -0.05, "wavenumbers_per_cm": [3098, 3094, 3088, 3075, 3062, 3060, 3052, 3032, 3020, 3005, 2992, 2987, 2982, 2978, 2956, 2688, 1500, 1486, 1483, 1477, 1474, 1471, 1469, 1460, 1456, 1447, 1445, 1436, 1412, 1394, 1360, 1316, 1218, 1209, 1189, 1177, 1164, 1163, 1158, 1139, 1068, 1042, 1035, 1026, 1000, 994, 885, 795, 731, 682, 615, 585, 447, 420, 357, 343, 325, 302, 291, 253, 241, 227, 222, 188, 185, 178, 173, 166, 158, 148, 136, 133, 119, 111, 100, 90, 72, 65, 56, 43, -128]}, "positions_Å": {"the saddle": "Mo49 3.68 5.11 12.72; Mo52 4.58 2.53 12.61; Mo61 0.85 5.21 12.65; Mo64 1.80 2.56 12.68; Si65 3.68 3.72 14.87; C66 6.47 4.67 16.50; C67 5.14 5.38 16.70; C68 3.93 4.45 16.59; H69 7.31 5.36 16.61; H70 6.60 3.86 17.23; H71 6.55 4.22 15.50; H72 5.14 5.87 17.68; H73 5.07 6.18 15.96; H74 4.05 3.61 17.28; H75 3.02 4.96 16.91; C76 2.08 6.75 15.21; O77 2.16 5.70 14.25; H78 1.27 6.54 15.91; H79 1.82 7.72 14.72; H80 3.04 6.86 15.73; C81 4.65 1.21 15.65; O82 4.75 2.38 14.84; H83 3.68 0.73 15.52; H84 5.45 0.52 15.34; H85 4.81 1.48 16.70; C86 1.17 2.90 15.91; O87 2.17 2.89 14.89; H88 1.64 2.81 16.89; H89 0.58 3.82 15.86; H90 0.51 2.05 15.74", "the settled product": "Mo49 3.70 5.08 12.61; Mo50 2.75 7.65 12.65; Mo52 4.60 2.52 12.67; Mo61 0.94 5.16 12.65; Mo62 -0.09 7.75 12.61; Mo64 1.79 2.60 12.66; Si65 3.44 3.90 14.82; C66 6.03 5.28 16.47; C67 4.61 5.79 16.64; C68 3.56 4.67 16.55; H69 6.76 6.09 16.52; H70 6.28 4.54 17.23; H71 6.16 4.79 15.49; H72 4.52 6.30 17.60; H73 4.41 6.54 15.86; H74 3.80 3.89 17.28; H75 2.57 5.04 16.82; C76 1.06 7.11 15.45; O77 1.20 6.91 14.04; H78 2.03 6.93 15.93; H79 0.31 6.41 15.84; H80 0.74 8.14 15.64; C81 4.51 1.47 15.75; O82 4.58 2.60 14.88; H83 5.38 0.83 15.55; H84 4.53 1.80 16.79; H85 3.59 0.89 15.56; C86 1.16 2.51 15.92; O87 1.99 2.95 14.85; H88 0.97 1.44 15.80; H89 1.65 2.70 16.88; H90 0.21 3.04 15.88"}, "notes_on_the_results": {"doubts": ["Another proposed path, which might be lower, came to nothing in DFT. The path has a hump, at which no saddle was found."]}}, {"sort": "scission of one of its C–H bonds", "equation": "Si(nPr)(OMe)₃ → SiC₅H₁₃O₂* + CH₂O* + H*, in which further bonds part too", "reacting_bonds": {"where_the_path's_search_began": "at a C bonded to three H and one O, with the molecule's H brought to a Mo atom bonded to ten Mo, and its C to a Mo atom bonded to ten Mo", "bonds_to_break": ["C76–H80"], "pairs_that_the_search_drew_together": ["H80–Mo63", "C76–Mo52"]}, "outcome": "One saddle was found on the path. The product has a lower form, which a learned potential found and DFT relaxed, and the way to it wasn't calculated. The reaction energy is that form's.", "doubts": ["Some of these results are doubtful; see the notes after them."], "values": [{"quantity": "barrier, from the bound molecule to the highest saddle", "eV": {"r²SCAN+rVV10": 0.44, "optB88-vdW": 0.47, "rev-vdW-DF2": 0.41, "RPBE": 0.64, "r²SCAN+rVV10 on a finer k-mesh": 0.42}, "agreement": "The slab's 3 methods with dispersion span 0.06 eV, or 14% of r²SCAN+rVV10's value."}, {"quantity": "energy of the highest saddle, from the reactants apart", "eV": {"r²SCAN+rVV10": -1.59, "optB88-vdW": -1.31, "rev-vdW-DF2": -1.36, "RPBE": 0.98, "r²SCAN+rVV10 on a finer k-mesh": -1.64}, "agreement": "The slab's 3 methods with dispersion agree on the sign, and span 0.28 eV, or 18% of r²SCAN+rVV10's value. RPBE, without dispersion, has the opposite sign to r²SCAN+rVV10."}, {"quantity": "largest rise to a saddle on the path itself", "definition": "The energy of the saddle less that of the path's start.", "eV": {"r²SCAN+rVV10": 0.57, "optB88-vdW": 0.62, "rev-vdW-DF2": 0.54, "RPBE": 0.61, "r²SCAN+rVV10 on a finer k-mesh": 0.56}, "agreement": "The slab's 3 methods with dispersion span 0.08 eV, or 14% of r²SCAN+rVV10's value."}, {"quantity": "reaction energy with all the products on the surface, from the reactants apart", "eV": {"r²SCAN+rVV10": -3.41, "optB88-vdW": -2.95, "rev-vdW-DF2": -3.03, "RPBE": -0.9, "r²SCAN+rVV10 on a finer k-mesh": -3.45}, "agreement": "The slab's 3 methods with dispersion agree on the sign, and span 0.46 eV, or 13% of r²SCAN+rVV10's value. RPBE, without dispersion, has the same sign as r²SCAN+rVV10."}], "states": [{"state": "the saddle", "is": "a saddle", "energy_eV": -1.59, "lengths_Å": {"C76–H80": 1.49, "H80–Mo63": 1.8, "C76–Mo52": 3.13}, "imaginary_wavenumber_per_cm": 1108, "bonded_neighbours_Å": {"Mo52": "O77 2.20, 10 Mo at 2.65 to 3.20", "Mo63": "H80 1.80, C76 2.36, 10 Mo at 2.64 to 3.13", "C76": "H78 1.09, H79 1.10, O77 1.42, Mo63 2.36", "H80": "Mo63 1.80"}, "bader_charges_e": {"Mo52": 0.21, "Mo63": 0.18, "C76": 0.3, "H80": -0.15, "sum over the atoms from the gas": -1.28}, "work_function_eV": 3.42, "dipole_e_Å": 0.87, "other_bonds_since_the_reactants": "Mo49–O87, Mo52–O77, Mo61–Si65, Mo61–O82, Mo64–Si65 and Mo64–O77 formed"}, {"state": "the settled product", "bonded_neighbours_Å": {"Mo52": "O77 2.08, C76 2.48, 10 Mo at 2.66 to 3.24", "Mo63": "H80 2.06, H78 2.09, C76 2.29, 10 Mo at 2.66 to 3.24", "C76": "H79 1.10, H78 1.13, O77 1.43, Mo63 2.29, Mo52 2.48, Mo51 2.51", "H80": "Mo62 1.91, Mo58 2.00, Mo63 2.06"}, "bader_charges_e": {"Mo52": 0.32, "Mo63": 0.27, "C76": 0.03, "H80": -0.49}, "work_function_eV": 3.55, "dipole_e_Å": 0.78}], "notes_on_the_results": {"doubts": ["By the path's end, Mo52–O77, Mo61–Si65, Mo64–Si65 and Mo64–O77 formed, and Si65–O77 parted too. The energies include that."]}}], "rates": {"about": "Rates are by transition-state theory, from each named method's energies on r²SCAN+rVV10's structures, with a value for each temperature. The spread is the range of the methods' logarithms. rev-vdW-DF2 and optB88-vdW are close kin, so their agreement shows little. Gases are ideal, with their translation, rigid rotation, symmetry number and spin. Calculated vibrations are r²SCAN+rVV10's harmonic ones, of the whole molecule and of the surface's light atoms that it engages. A small imaginary one counts as real, and any under 50 cm⁻¹ is raised to that. Estimated vibrations come from a rule of ours, which turns a gas's rigid motions into soft vibrations and is fitted to calculated ones, so their prefactors are only typical ones. On 919 calculated states, most of them outside that fit, it misses the free energy's thermal part by 12% on average (about 13-fold in a rate at 280 °C), and by far more with bulky ligands, so it's shifted to match a like calculated state where there is one. Every site is taken to cover 0.2 nm², to match the calculated one, to ignore its neighbours and to trap each molecule that strikes it while it's empty. Desorption follows from that by detailed balance. “At once” marks a constant over kT/h, about 10¹³ s⁻¹, where this theory fails and no spread is given. A reaction's rate is how fast an unreacted site is converted for good, if that were its only reaction. A product can fall back until its by-product leaves, or until a further step uses it up, which is assumed to take a second. Only the time that a site spends unreacted is counted, so a rate can exceed that step's. An H atom that splits off an arriving molecule on a metal is assumed not to return. The rate includes the wait for a molecule, so it can't exceed the collisions, and methods that all reach that limit may still differ on the barrier. Tunnelling, other conformers and a weakly bound molecule's free gliding are left out, so the spread isn't the whole error. These are single steps on an ideal face, and not rates of growth.", "celsius": [150, 250, 350, 450], "gas_pressure_Pa": 10, "log10_collisions_with_a_site_per_second": [4.3, 4.3, 4.2, 4.2], "the_whole_molecule": {"vibrations": "calculated", "entropy_of_adsorption_J_per_mol_K_at_250_C_and_1_bar": -258, "desorption": {"log10_prefactor_per_second_at_250_C": 21.5, "arrhenius_activation_energy_eV_at_250_C": {"r²SCAN+rVV10": 1.98, "rev-vdW-DF2": 1.71, "optB88-vdW": 1.73}, "log10_rate_constant_per_second": {"r²SCAN+rVV10": [-2.1, 2.4, 5.5, 7.6], "rev-vdW-DF2": [1.1, 5.0, 7.6, 9.5], "optB88-vdW": [0.9, 4.8, 7.5, 9.4], "spread": [3.2, 2.6, 2.1, 1.9]}}, "log10_share_of_sites_taken_if_it_did_not_react": {"r²SCAN+rVV10": [0.0, 0.0, -1.3, -3.5], "rev-vdW-DF2": [0.0, -0.8, -3.4, -5.3], "optB88-vdW": [0.0, -0.7, -3.3, -5.2], "spread": [0.0, 0.8, 2.1, 1.8]}}, "reactions": [{"equation": "Si(nPr)(OMe)₃ → Si(nPr)(OMe)₂* + OMe*", "vibrations": "calculated", "over_its_transition_state_from_the_bound_molecule": {"log10_rate_constant_per_second": {"r²SCAN+rVV10": ["at once", "at once", "at once", "at once"], "rev-vdW-DF2": ["at once", "at once", "at once", "at once"], "optB88-vdW": ["at once", "at once", "at once", "at once"]}}, "log10_reverse_rate_constant_per_second": {"r²SCAN+rVV10": [3.0, 4.8, 6.0, 6.9], "rev-vdW-DF2": [3.0, 4.8, 6.0, 6.9], "optB88-vdW": [2.9, 4.7, 6.0, 6.8], "spread": [0.1, 0.1, 0.0, 0.1]}, "log10_chance_that_a_colliding_molecule_reacts_before_it_leaves": {"r²SCAN+rVV10": [0.0, 0.0, 0.0, -0.2], "rev-vdW-DF2": [0.0, 0.0, 0.0, -1.7], "optB88-vdW": [0.0, 0.0, 0.0, -1.4], "spread": [0.0, 0.0, 0.0, 1.5]}, "log10_rate_per_site_per_second_if_it_were_the_only_reaction": {"r²SCAN+rVV10": [4.3, 4.3, 4.2, 4.0], "rev-vdW-DF2": [4.3, 4.3, 4.2, 2.5], "optB88-vdW": [4.3, 4.3, 4.2, 2.8], "spread": [0.0, 0.0, 0.0, 1.5]}}, {"equation": "Si(nPr)(OMe)₃ → SiC₅H₁₃O₂* + CH₂O* + H*, in which further bonds part too", "vibrations": "calculated and estimated", "over_its_transition_state_from_the_bound_molecule": {"log10_prefactor_per_second_at_250_C": 13.3, "arrhenius_activation_energy_eV_at_250_C": {"r²SCAN+rVV10": 0.35, "rev-vdW-DF2": 0.32, "optB88-vdW": 0.38}, "log10_rate_constant_per_second": {"r²SCAN+rVV10": [9.1, 9.9, 10.5, 10.8], "rev-vdW-DF2": [9.5, 10.2, 10.7, 11.1], "optB88-vdW": [8.8, 9.6, 10.2, 10.6], "spread": [0.7, 0.6, 0.5, 0.5]}}, "log10_reverse_rate_constant_per_second": {"r²SCAN+rVV10": [-9.0, -4.9, -2.1, -0.1], "rev-vdW-DF2": [-7.2, -3.5, -0.9, 0.9], "optB88-vdW": [-6.8, -3.2, -0.7, 1.1], "spread": [2.2, 1.7, 1.4, 1.2]}, "log10_chance_that_a_colliding_molecule_reacts_before_it_leaves": {"r²SCAN+rVV10": [0.0, 0.0, 0.0, 0.0], "rev-vdW-DF2": [0.0, 0.0, 0.0, 0.0], "optB88-vdW": [0.0, 0.0, 0.0, 0.0], "spread": [0.0, 0.0, 0.0, 0.0]}, "log10_rate_per_site_per_second_if_it_were_the_only_reaction": {"r²SCAN+rVV10": [4.3, 4.3, 4.2, 4.2], "rev-vdW-DF2": [4.3, 4.3, 4.2, 4.2], "optB88-vdW": [4.3, 4.3, 4.2, 4.2], "spread": [0.0, 0.0, 0.0, 0.0]}}]}, "notes_on_the_results": {"doubts": ["The bound molecule has a bond far longer than in the gas (Si–O, by 22%), so it's only loosely called whole."]}, "run_times": ["placing of the adsorbate's starts, by geometry alone: 5 s on 4 vCPUs (AMD EPYC).", "relaxations with a learned potential, and not DFT, 2 runs (90 atoms): 1 to 45 s each on one shared H100.", "anneals by molecular dynamics, and relaxations with a learned potential, and not DFT, 4 runs (90 atoms): 50 to 62 s each on one shared H100.", "search for poses with the learned potential PET-MAD-S 1.6.0 and D3 (90 atoms): 1,396 s on 16 vCPUs (AMD EPYC).", "r²SCAN+rVV10 relaxation, with the learned potential PET-MAD choosing the steps, 11 runs (64 to 90 atoms): 137 to 428 s each on 16 vCPUs (AMD EPYC).", "r²SCAN+rVV10 single point, with a search for lower electronic states, 14 runs (64 to 90 atoms): 597 to 1,563 s each on 16 vCPUs (AMD EPYC, Intel Xeon).", "r²SCAN+rVV10 relaxation of a molecule in the DFT code, with the learned potential PET-MAD choosing the steps (26 atoms): 47 s on 8 vCPUs (AMD EPYC).", "r²SCAN+rVV10 single point of a molecule in the DFT code, with a search for lower electronic states, 2 runs (26 atoms): 45 to 46 s each on 8 vCPUs (AMD EPYC).", "search for the step's paths with the learned potential PET-MAD and D3(BJ), 2 runs (90 atoms): 1,375 to 2,284 s each on 16 vCPUs (AMD EPYC, Intel Xeon).", "r²SCAN+rVV10 search for saddles and their ends in the DFT code, with the learned potential PET-MAD choosing the steps, 2 runs (90 atoms): 4,223 to 29,766 s each on 16 vCPUs (AMD EPYC).", "rev-vdW-DF2 single point, with a search for lower electronic states, 4 runs (64 to 90 atoms): 329 to 671 s each on 16 vCPUs (AMD EPYC, Intel Xeon).", "optB88-vdW single point, with a search for lower electronic states, 4 runs (64 to 90 atoms): 297 to 593 s each on 16 vCPUs (AMD EPYC).", "RPBE single point, with a search for lower electronic states, 4 runs (64 to 90 atoms): 290 to 605 s each on 16 vCPUs (AMD EPYC).", "r²SCAN+rVV10 single point, with a search for lower electronic states, 4 runs (64 to 90 atoms): 1,031 to 1,635 s each on 60 vCPUs (AMD EPYC, Intel Xeon).", "rev-vdW-DF2 single point of a molecule in the DFT code, with a search for lower electronic states (26 atoms): 29 s on 8 vCPUs (AMD EPYC).", "optB88-vdW single point of a molecule in the DFT code, with a search for lower electronic states (26 atoms): 28 s on 8 vCPUs (AMD EPYC).", "RPBE single point of a molecule in the DFT code, with a search for lower electronic states (26 atoms): 16 s on 8 vCPUs (AMD EPYC).", "rev-vdW-DF2 single points on 3 structures in the DFT code, with a search for lower electronic states, 3 runs (90 atoms): 1,322 to 1,909 s each on 16 vCPUs (AMD EPYC, Intel Xeon).", "optB88-vdW single points on 3 structures in the DFT code, with a search for lower electronic states, 3 runs (90 atoms): 1,426 to 1,828 s each on 16 vCPUs (AMD EPYC).", "RPBE single points on 3 structures in the DFT code, with a search for lower electronic states, 3 runs (90 atoms): 1,359 to 1,698 s each on 16 vCPUs (AMD EPYC).", "r²SCAN+rVV10 single points on 3 structures in the DFT code, with a search for lower electronic states, 3 runs (90 atoms): 2,522 to 2,953 s each on 60 vCPUs (AMD EPYC, Intel Xeon).", "r²SCAN+rVV10 search for saddles and their ends in the DFT code, with the learned potential PET-MAD choosing the steps, 3 runs (90 atoms): 120 to 875 s each on one H200.", "r²SCAN+rVV10 force constants by finite differences in the DFT code, 7 runs (64 to 90 atoms): 387 to 8,319 s each on 16 vCPUs (AMD EPYC, Intel Xeon).", "r²SCAN+rVV10 force constants by finite differences in the DFT code (26 atoms): 1,872 s on 8 vCPUs (AMD EPYC)."]}